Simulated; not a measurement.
{"property": "capture of carriers at a defect's level", "host": "4H-SiC", "formula": "SiC", "space_group": "P6_3mc", "defect": "Al on a site of Si next to an interstitial C", "symbol": "Al_Si–C_i", "level": "(+1/0)", "lies_on": "the quasi-cubic site of Si", "method": "Every value is calculated by DFT, and not measured, in our plane-wave PAW DFT code. Each is under its method's name: the screened hybrid HSE06; DD-r²SCAN, which is r²SCAN with a share of 1/ε∞ = 0.151 of unscreened exact exchange; the middle-range hybrid HISS; or plain r²SCAN, whose gap is too narrow. The cell has 160 sites, on r²SCAN's lattice, with a shifted 2×2×2 k-mesh and smooth cutoffs centred on 390 eV (HSE06, DD-r²SCAN, HISS and r²SCAN). Each charge's start came from a search of many sites, shapes and spins in r²SCAN and HSE06, on an earlier build. HSE06 relaxed those starts. To find two states that a downhill path joins, one charge's structure is then given the other charge and relaxed. Each method relaxed both states at those spins, and followed each along the line through the minima, with closed shells kept unpolarised. Lower electronic states were searched for at both minima's structures, and not at the other points. The points take a looser SCF tolerance than the default, which moved a test's energy by under 0.2 meV. Where the carrier leaves its orbital on the defect, the difference of the two curves is extended as a straight line. Levels have Kumagai and Oba's correction (Phys. Rev. B 89, 195205), and count from that method's own band edges. The ions beyond the cell are added, as a second vibration that a point charge displaces, to the relaxation energies, Huang–Rhys factors, light, barriers and cross-sections. Cross-sections follow Alkauskas, Yan and Van de Walle (Phys. Rev. B 90, 075202), on each method's anharmonic curves. All take HSE06's electron–phonon coupling with the bands within 26 meV of the edge, uncorrected for the cell's charge, and a point charge's Sommerfeld factor at HSE06's harmonic mean mass. That analysis is by our own code. There is no spin–orbit coupling, dispersion term, vibrational entropy or narrowing of the gap by vibrations.", "lab_check": {"result": "This kind missed most of the marks that were set before it was compared with measurements. Only its levels passed. The figures are HSE06's, mostly for Si, Ge and GaN, and no gate oxide or silicon nitride was checked.", "levels": "Passed in HSE06 and DD-r²SCAN, and missed in the other two. 55 of 57 were found, and missed by 0.13 eV on average (10% of the gap), and by up to 0.67. DD-r²SCAN's missed by 0.13, HISS's by 0.18 and r²SCAN's by 0.28. Differences within a host missed by 0.14 eV, which is 90% of their mean size, though those over 0.2 eV had the right sign in 93% of pairs. The only three in oxides (Ga₂O₃ and ZnO) were all about 0.4 eV too shallow (34 to 71% of their depth). HSE06's gaps of GaN and AlN are 8% too narrow, and the other hybrids' 5 to 16% too wide. Oxides' gaps may be further off.", "relaxation_energies": "Missed. 20 were too large by 0.17 eV on average (53% of the measured mean), as an offset and not a factor, and the other hybrids' were larger still. In GaN about 0.07 eV of that comes from how the measured ones are defined. Changes within a host were good to 28%, and those over 0.1 eV had the right sign in 96% of pairs. Ten phonon energies were 37% too low, largely as they leave out the ions beyond the cell.", "light": "Missed. All 16 energies were too low, by 0.45 eV on average (17%; DD-r²SCAN's missed by 12% and HISS's by 11%) and by up to 1.3 in ZnO, though changes over 0.2 eV within a host all had the right sign. Ten widths in GaN were within 11% on average, but their order was unreliable.", "cross_sections": "Missed badly. 30 of 44 got a value. The 16 that release under three times their relaxation energy were off by a median factor of 10, and by up to 10⁵. The other 14 were off by a median factor of about 6,000, and by up to 10¹⁰ or more, nearly all too low, as were all 7 at attractive centres.", "barriers": "Missed. The cross-sections' own had a value for only 11, which missed by 0.02 eV on average, or as much as their size. Of the 16 classical barriers on the curves, 8 were under 0.1 eV, and the rest were 0.12 to 2.3 eV. So a high barrier or a small cross-section here doesn't show that the real capture is slow."}, "known_error": "A random sample, of 69 levels of 25 defects, was repeated in HSE06 in a cell about twice as large, at one k-point. In gaps over 2 eV the levels moved by 0.3% of the gap on average, the relaxation energies by 1.5% of their mean and the barriers by 5% of theirs. In narrower gaps those were 1.3%, 7% and 27%, the last mostly in a few cases. Cross-sections typically moved under twofold, but at worst by over 10⁵ (in Ge). By the later, fuller set of those repeats, about one in nine distances between the minima, and one in seven Huang–Rhys factors, moved by 10% or more. Searching 26 crossings in all coordinates changed their barriers by about 20% of their mean, and lowered 5 by over 0.1 eV. In a small cell, VASP's HSE06 repeated 172 sums of the two relaxation energies to 0.3% of their mean in the wider gaps, and to 0.5% in the narrower. In one more it ended in another electronic state, and was 55% higher. A barrier that rests on an extended curve is rough. Searching 61 defects again, with three times the random moves, found a lower state at 7 of their 183 stable charges (4%).", "definitions": "Q is the mass-weighted distance along the straight line from the higher charge's minimum (x = 0) to the lower's (x = 1). A charge's relaxation energy is its energy at the other's structure above its own minimum. Its phonon energy is from the cell's curvature along Q about that minimum, and its Huang–Rhys factor counts the phonons in its relaxation. A barrier on the curves is the least classical energy at which the two states meet, with the carrier at its band's edge. Tunnelling or a crossing off the line can make a real activation energy far lower, and a repulsive centre's field adds to it. Marcus's is (released − λ)²/4λ, for the mean relaxation energy λ, where the two are within twofold. A capture is inverted if it releases more than the final charge's relaxation energy. Light's energies are vertical ones, between the level and that band's edge. They're given where they lie in the gap and both charges keep the carrier on the defect, and don't show that it glows. A width is at half height, for a Gaussian. It takes one vibration along the line for all those in the cell, and so is narrower than they would give wherever soft and stiff ones both take part. A cross-section is for direct capture by many phonons alone, into one final structure, and is the coefficient over √(3kT/m), with the density-of-states mass. It leaves out capture through excited or hydrogen-like states, other vibrations, Auger capture and light, so a real one can be far larger. The carrier is taken to be in its band, though many oxides trap holes by themselves. A host's atom between the sites, with an empty site beside it, has sometimes just swung aside by about 1 Å, with its bonds whole. A small v is a vacancy.", "notes_with_values_in_HSE06_unless_they_name_another_method": ["Some of these results are doubtful; see the notes after them."], "band_gap_eV": {"HSE06": 3.14, "DD-r²SCAN": 3.5, "HISS": 3.68, "r²SCAN": 2.61}, "level_above_valence_band_eV": {"HSE06": 1.43, "DD-r²SCAN": 1.54, "HISS": 1.67, "r²SCAN": 1.08}, "distance_between_the_minima_u½Å": {"HSE06": 2.46, "DD-r²SCAN": 2.43, "HISS": 2.43, "r²SCAN": 2.49}, "longest_move_of_an_atom_Å": {"HSE06": 0.52, "DD-r²SCAN": 0.51, "HISS": 0.5, "r²SCAN": 0.53}, "part_of_each_relaxation_energy_from_ions_beyond_the_cell_eV": 0.09, "states": [{"charge": 1, "net_spin_μB": 0, "structure_in_HSE06": "One Al lies on a 4-fold site of Si, with 5 C at 1.92 to 2.24 Å. One C lies 0.65 Å from a 4-fold site of C, with 1 C at 1.23 Å, 2 Si at 1.90 to 1.94 Å and 1 Al at 2.24 Å. Those two atoms are 2.24 Å apart. Of the host's other atoms, these have drawn apart: Si–C from 1.88 to 2.49 Å and Si–C from 1.90 to 2.55 Å.", "relaxation_energy_eV": {"HSE06": 0.78, "DD-r²SCAN": 0.8, "HISS": 0.87, "r²SCAN": 0.75}, "phonon_energy_meV": {"HSE06": 54, "DD-r²SCAN": 54, "HISS": 56, "r²SCAN": 53}, "Huang_Rhys_factor": {"HSE06": 14.0, "DD-r²SCAN": 14.0, "HISS": 15.0, "r²SCAN": 13.0}}, {"charge": 0, "net_spin_μB": 1, "structure_in_HSE06": "One Al lies on a 4-fold site of Si, with 5 C at 1.94 to 2.17 Å. One C lies 0.67 Å from a 4-fold site of C, with 1 C at 1.28 Å, 2 Si at 1.80 to 1.98 Å and 1 Al at 2.17 Å. Those two atoms are 2.17 Å apart. Of the host's other atoms, these have drawn apart: Si–C from 1.88 to 2.82 Å.", "relaxation_energy_eV": {"HSE06": 0.74, "DD-r²SCAN": 0.7, "HISS": 0.79, "r²SCAN": 0.61}, "phonon_energy_meV": {"HSE06": 66, "DD-r²SCAN": 65, "HISS": 69, "r²SCAN": 63}, "Huang_Rhys_factor": {"HSE06": 10.0, "DD-r²SCAN": 10.0, "HISS": 11.0, "r²SCAN": 9.0}}], "electron_capture": {"reaction": "Al_Si–C_i(+1) + e⁻ → Al_Si–C_i(0)", "centre": "attractive", "energy_released_eV": {"HSE06": 1.71, "DD-r²SCAN": 1.97, "HISS": 2.01, "r²SCAN": 1.52}, "barrier_on_the_curves_eV": {"HSE06": "not found, as the level stops moving", "DD-r²SCAN": "not found, as the level stops moving", "HISS": "not found, as the level stops moving", "r²SCAN": "not found, as the level stops moving"}, "Marcus's_barrier_eV": {"HSE06": 0.29, "DD-r²SCAN": 0.49, "HISS": 0.42, "r²SCAN": 0.26}, "emitted_light_eV": {"HSE06": 0.97, "DD-r²SCAN": 1.27, "HISS": 1.22, "r²SCAN": 0.91}, "absorbed_light_that_frees_the_carrier_eV": {"HSE06": 2.49, "DD-r²SCAN": 2.77, "HISS": 2.88, "r²SCAN": 2.27}, "no_cross_section": "The curves give none."}, "hole_capture": {"reaction": "Al_Si–C_i(0) + h⁺ → Al_Si–C_i(+1)", "centre": "neutral", "energy_released_eV": {"HSE06": 1.43, "DD-r²SCAN": 1.54, "HISS": 1.67, "r²SCAN": 1.08}, "Marcus's_barrier_eV": {"HSE06": 0.15, "DD-r²SCAN": 0.21, "HISS": 0.21, "r²SCAN": 0.06}, "emitted_light_eV": {"HSE06": 0.65, "DD-r²SCAN": 0.73, "HISS": 0.8, "r²SCAN": 0.34}, "its_width_at_0_K_eV": {"HSE06": 0.38, "DD-r²SCAN": 0.38, "HISS": 0.42}, "absorbed_light_that_frees_the_carrier_eV": {"HSE06": 2.17, "DD-r²SCAN": 2.23, "HISS": 2.46, "r²SCAN": 1.7}, "doubts_on_the_cross_section": "In r²SCAN the curves cross close to the minimum at which the coupling was taken, where a coupling that is linear in the move vanishes, so the cross-section may be off tenfold or more, mostly by being too small.", "direct_multiphonon_cross_section_at_300_K_cm²": {"HSE06": 7.3e-19, "DD-r²SCAN": 2.9e-19, "HISS": 2.5e-19, "r²SCAN": 9.7e-18}, "its_range_among_the_hybrids_in_decades": 0.5, "in_HSE06": {"coupling_eV_per_u½Å": 0.014, "coupling_taken_at": "Al_Si–C_i(0)", "Sommerfeld_factor_at_300_K": 1.0, "coefficient_at_300_K_cm³_per_s": 6.6e-12, "cross_section_cm²": {"150 K": 8.1e-19, "450 K": 8.9e-19}, "its_activation_energy_near_300_K_eV": 0.01}}, "agreement_between_methods": {"the_level_lies": {"in the gap's lower half": "HSE06, DD-r²SCAN, HISS and r²SCAN"}, "the_electron's_capture_is": {"inverted": "HSE06, DD-r²SCAN, HISS and r²SCAN"}, "the_hole's_capture_is": {"inverted": "HSE06, DD-r²SCAN, HISS and r²SCAN"}, "range_of_λ_among_the_hybrids_as_percent_of_its_mean": 10}, "atoms_in_HSE06": {"orbital_that_takes_the_carrier": "By Löwdin's projections at x = 0.4 and one k-point, which can make like atoms differ, it has 43% on C2 (mostly p), 15% on C1 (mostly p) and 8% on Si2 (mostly p), and 5% on the half of the atoms that is furthest from the defect.", "bonds_and_near_distances_that_change_most_Å_from_+1_to_0": ["Si1–C2 2.552 → 1.978", "Si2–C1 1.942 → 1.797", "Si1–C1 1.900 → 1.980", "C1–Al1 2.238 → 2.166", "C6–Si1 1.839 → 1.889", "C1–C2 1.233 → 1.280"], "columns": "atom | place at x = 0, in Å from the defect's middle | move to x = 1, in Å | moments at x = 0 and 1, in μB | Bader charges likewise", "nearest_atoms": ["C1 | -0.69 0.71 -0.53 | 0.00 0.12 0.17 | 0.00 0.24 | -0.91 -1.26", "Al1 | 0.69 -0.71 0.53 | -0.06 0.04 -0.04 | 0.00 0.02 | 2.37 2.38", "C2 | -1.36 -0.09 0.12 | 0.03 -0.19 -0.48 | 0.00 0.24 | -1.03 -1.25", "Si1 | -1.00 0.36 -2.37 | -0.02 -0.08 0.14 | 0.00 0.08 | 2.87 2.87", "C3 | 0.46 -2.47 -0.23 | 0.00 -0.01 0.01 | 0.00 0.01 | -2.90 -2.88", "C4 | 0.46 -0.58 2.44 | 0.00 0.01 -0.02 | 0.00 0.00 | -2.89 -2.91", "C5 | 2.10 0.37 -0.23 | 0.01 0.01 0.01 | 0.00 0.01 | -2.86 -2.87", "Si2 | -1.00 2.34 0.48 | 0.03 0.04 0.03 | 0.00 0.06 | 2.86 2.89", "C6 | -1.06 2.15 -2.79 | -0.01 -0.05 0.05 | 0.00 0.04 | -2.84 -2.82", "C7 | -2.58 -0.57 -2.70 | -0.04 -0.02 -0.03 | 0.00 0.04 | -2.85 -2.82"]}, "curves_in_HSE06": {"columns": "x | Q in u½Å | the cell's energy in eV above its own minimum, of Al_Si–C_i(+1) | of Al_Si–C_i(0). Brackets mark a point that the curve leaves out, as one charge's electrons are changing their state there or before it, and a dash one that wasn't obtained.", "points": ["-0.86 | -2.11 | 2.574 | –", "-0.65 | -1.58 | 1.400 | (1.617)", "-0.44 | -1.09 | 0.613 | 1.016", "-0.32 | -0.79 | 0.301 | 0.809", "0.00 | 0.00 | 0.000 | 0.648", "0.20 | 0.49 | 0.063 | 0.619", "0.40 | 0.98 | 0.182 | 0.517", "0.60 | 1.47 | 0.299 | 0.322", "0.80 | 1.97 | 0.441 | 0.105", "1.00 | 2.46 | 0.695 | 0.000", "1.24 | 3.06 | 1.316 | 0.232", "1.38 | 3.40 | 1.894 | 0.625", "1.55 | 3.82 | 2.878 | 1.429", "1.72 | 4.22 | (4.207) | 2.635"]}, "host_crystal": {"primitive_cell_Å": ["3.0779 0.0000 0.0000", "-1.5390 2.6655 0.0000", "0.0000 0.0000 10.0772"], "supercell_matrix": [[0, 4, 0], [2, -1, -1], [-5, -2, 0]], "nearest_image_Å": 12.3, "means_over_directions_in_r²SCAN": {"optical_permittivity": 6.64, "static_permittivity": 10.0, "mean_longitudinal_optical_phonon_meV": 121}, "masses_of_one_band_and_valley_in_HSE06": {"electron": {"density_of_states": 0.35, "harmonic_mean": 0.34}, "hole": {"density_of_states": 1.6, "harmonic_mean": 0.68}}}, "notes_on_the_results": {"notes_with_values_in_HSE06_unless_they_name_another_method": ["This Al_Si–C_i(+1) lies 0.08 eV above the lowest that was found at that charge, which lies on the hexagonal site of Si. The level between the two charges' lowest states, which needs a change of site, is at 1.51 eV from the valence band's edge.", "In HSE06, DD-r²SCAN, HISS and r²SCAN the level stops moving along the line before it reaches the conduction band. An excited state, which an extended curve may follow, or other motions could still take it there, so this doesn't show that electrons are captured slowly."]}, "run_times": ["HSE06 relaxation and search for lower electronic states in our DFT code, 4 runs (161 atoms): 21 to 44 s each on one H100.", "HSE06 in our DFT code: both charges' relaxations, the points of both curves, and the searches for lower electronic states (161 atoms): 170 s on one H100.", "HSE06 relaxation of the perfect supercell, and band edges in the primitive cell, in our DFT code (160 atoms): 12 s on one H200.", "HSE06 electron–phonon couplings with the band edges in our DFT code (161 atoms): 97 s on one H100.", "DD-r²SCAN in our DFT code: both charges' relaxations, the points of both curves, and the searches for lower electronic states (161 atoms): 205 s on one H100.", "DD-r²SCAN relaxation of the perfect supercell, and band edges in the primitive cell, in our DFT code (160 atoms): 15 s on one H100.", "HISS in our DFT code: both charges' relaxations, the points of both curves, and the searches for lower electronic states (161 atoms): 314 s on one H100.", "HISS relaxation of the perfect supercell, and band edges in the primitive cell, in our DFT code (160 atoms): 33 s on one H200.", "r²SCAN in our DFT code: both charges' relaxations, the points of both curves, and the searches for lower electronic states (161 atoms): 933 s on 32 vCPUs (AMD EPYC 9755).", "r²SCAN relaxation of the perfect supercell, and band edges in the primitive cell, in our DFT code (160 atoms): 17 s on 32 vCPUs (AMD EPYC)."]}